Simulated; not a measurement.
{"formula": "C10H14DyN3O10", "space_group": "P-1", "property": "electric field gradients and quadrupole couplings", "method": {"name": "r²SCAN+rVV10", "program": "our DFT code", "known_error": "In our tests on 74 crystals, 83 quadrupole couplings of various elements lay typically 10% from the measured ones, and within 25% four times in five, though small ones can be far off."}, "notes": ["The gradients are for atoms at rest. Vzz is the tensor's principal value of largest size. A coupling is the size of eQVzz/h, for the isotope's tabulated quadrupole moment Q (Stone, IAEA, INDC(NDS)-0833, 2021). A site's number counts its element's sites in the structure's order.", "Our tests had no ²H, and no ¹⁴N in a molecule. Where water or a CH₃, NH₃ or NH₄ group turns, a measured coupling is an average, and can be far smaller.", "Any hyperfine field from the 4f moments of Dy is left out.", "The remaining notes are on the crystal's structure and ground state.", "Dy is calculated as trivalent, with its 4f electrons held in the core, so their moment and levels are left out. Its PAW file is pslibrary's, regenerated with an added f projector that was set by agreement with VASP.", "The gap in r²SCAN+rVV10 is usually too narrow, but the 4f levels that are left out, above all Pr's and Tb's, can really lie inside a wide gap, and make the real one narrower still."], "caution": "Some of these results are doubtful; see the notes after them.", "values": {"sites": {"N1": {"Vzz_1e21_V_per_m2": -0.42, "asymmetry": 0.73, "Vzz_axis": "at 88° to its shortest bond (to O)", "isotope": "14N", "quadrupole_coupling_size_MHz": 0.209, "highest_NQR_line_MHz": 0.195}, "N2": {"Vzz_1e21_V_per_m2": 0.56, "asymmetry": 0.07, "Vzz_axis": "at 82° to its shortest bond (to O)", "isotope": "14N", "quadrupole_coupling_size_MHz": 0.279, "highest_NQR_line_MHz": 0.214}, "N3": {"Vzz_1e21_V_per_m2": -6.69, "asymmetry": 0.04, "Vzz_axis": "towards a neighbouring C", "isotope": "14N", "quadrupole_coupling_size_MHz": 3.31, "highest_NQR_line_MHz": 2.51}, "H1": {"Vzz_1e21_V_per_m2": 2.78, "asymmetry": 0.1, "isotope": "2H", "quadrupole_coupling_size_MHz": 0.192, "highest_NQR_line_MHz": 0.149}, "H2": {"Vzz_1e21_V_per_m2": 3.32, "asymmetry": 0.13, "isotope": "2H", "quadrupole_coupling_size_MHz": 0.229, "highest_NQR_line_MHz": 0.179}, "H3": {"Vzz_1e21_V_per_m2": 2.72, "asymmetry": 0.04, "isotope": "2H", "quadrupole_coupling_size_MHz": 0.188, "highest_NQR_line_MHz": 0.143}, "H4": {"Vzz_1e21_V_per_m2": 3.27, "asymmetry": 0.14, "isotope": "2H", "quadrupole_coupling_size_MHz": 0.226, "highest_NQR_line_MHz": 0.177}, "H5": {"Vzz_1e21_V_per_m2": 2.69, "asymmetry": 0.07, "isotope": "2H", "quadrupole_coupling_size_MHz": 0.186, "highest_NQR_line_MHz": 0.143}, "H6": {"Vzz_1e21_V_per_m2": 2.76, "asymmetry": 0.09, "isotope": "2H", "quadrupole_coupling_size_MHz": 0.191, "highest_NQR_line_MHz": 0.147}, "H7": {"Vzz_1e21_V_per_m2": 2.89, "asymmetry": 0.08, "isotope": "2H", "quadrupole_coupling_size_MHz": 0.2, "highest_NQR_line_MHz": 0.154}, "H8": {"Vzz_1e21_V_per_m2": 2.74, "asymmetry": 0.05, "isotope": "2H", "quadrupole_coupling_size_MHz": 0.189, "highest_NQR_line_MHz": 0.144}, "H9": {"Vzz_1e21_V_per_m2": 2.91, "asymmetry": 0.1, "isotope": "2H", "quadrupole_coupling_size_MHz": 0.201, "highest_NQR_line_MHz": 0.156}, "H10": {"Vzz_1e21_V_per_m2": 2.81, "asymmetry": 0.05, "isotope": "2H", "quadrupole_coupling_size_MHz": 0.194, "highest_NQR_line_MHz": 0.148}, "H11": {"Vzz_1e21_V_per_m2": 2.72, "asymmetry": 0.08, "isotope": "2H", "quadrupole_coupling_size_MHz": 0.188, "highest_NQR_line_MHz": 0.145}, "H12": {"Vzz_1e21_V_per_m2": 2.71, "asymmetry": 0.08, "isotope": "2H", "quadrupole_coupling_size_MHz": 0.188, "highest_NQR_line_MHz": 0.145}, "H13": {"Vzz_1e21_V_per_m2": 2.78, "asymmetry": 0.1, "isotope": "2H", "quadrupole_coupling_size_MHz": 0.192, "highest_NQR_line_MHz": 0.149}, "H14": {"Vzz_1e21_V_per_m2": 2.94, "asymmetry": 0.09, "isotope": "2H", "quadrupole_coupling_size_MHz": 0.203, "highest_NQR_line_MHz": 0.157}, "Dy": {"Vzz_1e21_V_per_m2": null}, "C1": {"Vzz_1e21_V_per_m2": 5.33, "asymmetry": 0.08}, "C2": {"Vzz_1e21_V_per_m2": -4.29, "asymmetry": 0.03}, "C3": {"Vzz_1e21_V_per_m2": -2.37, "asymmetry": 0.48}, "C4": {"Vzz_1e21_V_per_m2": 2.23, "asymmetry": 0.19}, "C5": {"Vzz_1e21_V_per_m2": 3.27, "asymmetry": 0.97}, "C6": {"Vzz_1e21_V_per_m2": 2.28, "asymmetry": 0.08}, "C7": {"Vzz_1e21_V_per_m2": -3.35, "asymmetry": 0.94}, "C8": {"Vzz_1e21_V_per_m2": 1.98, "asymmetry": 0.36}, "C9": {"Vzz_1e21_V_per_m2": 1.58, "asymmetry": 0.46}, "C10": {"Vzz_1e21_V_per_m2": 5.03, "asymmetry": 0.02}, "O1": {"Vzz_1e21_V_per_m2": 21.4, "asymmetry": 0.63, "isotope": "17O", "quadrupole_coupling_size_MHz": 13.2, "highest_NQR_line_MHz": 3.72}, "O2": {"Vzz_1e21_V_per_m2": 20.4, "asymmetry": 0.89, "isotope": "17O", "quadrupole_coupling_size_MHz": 12.6, "highest_NQR_line_MHz": 3.4}, "O3": {"Vzz_1e21_V_per_m2": 21.5, "asymmetry": 0.65, "isotope": "17O", "quadrupole_coupling_size_MHz": 13.3, "highest_NQR_line_MHz": 3.74}, "O4": {"Vzz_1e21_V_per_m2": 13.8, "asymmetry": 0.15, "isotope": "17O", "quadrupole_coupling_size_MHz": 8.56, "highest_NQR_line_MHz": 2.56}, "O5": {"Vzz_1e21_V_per_m2": -16.4, "asymmetry": 1.0, "isotope": "17O", "quadrupole_coupling_size_MHz": 10.2, "highest_NQR_line_MHz": 2.69}, "O6": {"Vzz_1e21_V_per_m2": -13.1, "asymmetry": 0.71, "isotope": "17O", "quadrupole_coupling_size_MHz": 8.12, "highest_NQR_line_MHz": 2.25}, "O7": {"Vzz_1e21_V_per_m2": -21.3, "asymmetry": 0.84, "isotope": "17O", "quadrupole_coupling_size_MHz": 13.2, "highest_NQR_line_MHz": 3.58}, "O8": {"Vzz_1e21_V_per_m2": 21.4, "asymmetry": 0.65, "isotope": "17O", "quadrupole_coupling_size_MHz": 13.3, "highest_NQR_line_MHz": 3.72}, "O9": {"Vzz_1e21_V_per_m2": 21.9, "asymmetry": 0.56, "isotope": "17O", "quadrupole_coupling_size_MHz": 13.6, "highest_NQR_line_MHz": 3.86}, "O10": {"Vzz_1e21_V_per_m2": 16.6, "asymmetry": 0.99, "isotope": "17O", "quadrupole_coupling_size_MHz": 10.3, "highest_NQR_line_MHz": 2.72}}}, "structure": {"cell": {"a": 8.702, "b": 9.167, "c": 10.938, "alpha": 68.35, "beta": 84.25, "gamma": 68.88}, "sites": [["N", "2i", 0.0659, 0.0899, 0.0981], ["N", "2i", 0.1237, 0.6387, 0.6566], ["N", "2i", 0.2814, 0.146, 0.5618], ["H", "2i", 0.0561, 0.6357, 0.3816], ["H", "2i", 0.1007, 0.0995, 0.8156], ["H", "2i", 0.1797, 0.0269, 0.3579], ["H", "2i", 0.2233, 0.1662, 0.7177], ["H", "2i", 0.2277, 0.4463, 0.445], ["H", "2i", 0.2589, 0.6391, 0.3497], ["H", "2i", 0.2799, 0.7832, 0.7383], ["H", "2i", 0.3577, 0.0793, 0.2976], ["H", "2i", 0.3157, 0.8237, 0.9414], ["H", "2i", 0.3785, 0.8822, 0.4244], ["H", "2i", 0.3834, 0.7359, 0.1549], ["H", "2i", 0.4416, 0.9157, 0.0764], ["H", "2i", 0.4639, 0.2349, 0.7684], ["H", "2i", 0.4866, 0.3875, 0.3561], ["Dy", "2i", 0.0848, 0.3802, 0.8857], ["C", "2i", 0.1806, 0.565, 0.3635], ["C", "2i", 0.2902, 0.0872, 0.4833], ["C", "2i", 0.2903, 0.4175, 0.0886], ["C", "2i", 0.3022, 0.0145, 0.3849], ["C", "2i", 0.3133, 0.4406, 0.2035], ["C", "2i", 0.4005, 0.7251, 0.7871], ["C", "2i", 0.4247, 0.3228, 0.0367], ["C", "2i", 0.4204, 0.7499, 0.902], ["C", "2i", 0.4679, 0.3703, 0.2667], ["C", "2i", 0.485, 0.7833, 0.1381], ["O", "2i", 0.0449, 0.8306, 0.9924], ["O", "2i", 0.0565, 0.9712, 0.1955], ["O", "2i", 0.0382, 0.6715, 0.7504], ["O", "2i", 0.1423, 0.4816, 0.0297], ["O", "2i", 0.1692, 0.5359, 0.2444], ["O", "2i", 0.1742, 0.1635, 0.8032], ["O", "2i", 0.148, 0.7465, 0.5597], ["O", "2i", 0.1878, 0.1375, 0.0847], ["O", "2i", 0.1839, 0.4833, 0.6708], ["O", "2i", 0.3837, 0.311, 0.9226]], "relaxed_in": "r²SCAN+rVV10", "starting_structure": "a measured one from the Crystallography Open Database"}, "ground_state": {"method": "r²SCAN+rVV10", "program": "our DFT code", "energy_above_hull_meV_per_atom": 430, "magnetic_order_without_4f_moments": "none"}, "notes_on_the_results": {"notes": ["In 10²¹ V/m², Vzz comes out as −16.7 (asymmetry 0.36) at Dy. That isn't given as a value, since the 4f electrons are frozen as a round shell, which leaves out their own gradient.", "By Löwdin's projections, N1's p orbital along the axis of Vzz holds 1.15 electrons, and the two across it 0.98 each on average; N2's p orbital along the axis of Vzz holds 0.98 electrons, and the two across it 1.07 each on average; N3's p orbital along the axis of Vzz holds 1.47 electrons, and the two across it 1.16 each on average. These counts move charge from anions to cations, so they compare only between sites with like neighbours, and to about 0.03 electron. In our tests such counts followed large changes of a gradient, but not always those of about 10%.", "Where the asymmetry is near 1, Vzz's sign and axis say little.", "The remaining notes are on the crystal's structure and ground state.", "Its volume ends 6% smaller than in the measured structure from which it began. The calculation leaves out thermal and zero-point expansion."]}, "run_times": {"this_property": ["Our DFT code, r²SCAN+rVV10 single point with electric field gradients (76 atoms, 60 k-points): 28 s on 16 vCPUs (AMD EPYC).", "Our DFT code, r²SCAN+rVV10 single point (76 atoms, 60 k-points): 2.2 min on 16 vCPUs (Intel Xeon).", "Together these used 42 vCPU-minutes."]}}